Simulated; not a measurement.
{"formula": "La3MgZn8", "space_group": "R3m", "property": "orbital make-up of the electronic states", "method": {"name": "r²SCAN, with Löwdin's projections of the states", "program": "our DFT code", "known_error": "In our tests on 61 crystals, our DFT code and VASP agreed within 0.05 eV on a centre and 1 point on a share nine times in ten, but another choice of orbitals often changes a share by 10 to 60% of itself, and typically moves a centre by 0.1 eV, or by 0.3 for an early metal's d and 0.7 for a metal's p."}, "notes": ["Our DFT code projects the states on free atoms' orbitals, made orthogonal by Löwdin's method, and our own script averages over energy, so counts and shares are approximate.", "A shell's centre is the mean energy of the middle 80% of its filled states, over all its element's atoms, and its marks are the means around their 10% and 90% points. Its count includes its share of the bonds, so a formally empty shell has one too.", "In our tests against measurement (in arXiv:1505.05245 and arXiv:2007.11150), r²SCAN put the d states of Zn and Cd 1.6 to 3.2 eV too high.", "Energies are from the Fermi level, and states are counted down to −12 eV, or −17 for La 5d and Zn 3d. A shell may have gaps between its marks, so its centre is a mean and needn't be a level. Weight in a distant band can pull a mark far out, and the centre too.", "Densities of states are of both spins, and are converged to about 5%, except beside narrow peaks and in dips. Those at the Fermi level are averaged over about 0.1 eV, so beside a steep edge they take in its tail.", "The d shell of La is wide enough to take in part of the neighbours' states, so its weight in the filled states and at the Fermi level can be too high.", "The f shell of La is empty in the free atom, so its count is mixed in from other states, and its weight in the filled states and at the Fermi level depends much on the projection."], "caution": "Some of these results are doubtful; see the notes after them.", "values": {"filled_shells": {"La 5d": {"electrons_per_atom": 3.1, "centre_eV": -1.96, "lower_mark_eV": -5.9, "upper_mark_eV": -0.3}, "La 4f": {"electrons_per_atom": 0.2, "centre_eV": -1.14, "lower_mark_eV": -4.8, "upper_mark_eV": -0.2}, "Zn 3d": {"electrons_per_atom": 10.0, "centre_eV": -7.34, "lower_mark_eV": -7.8, "upper_mark_eV": -7.0}}, "states_at_the_fermi_level_per_eV_per_atom": 0.42, "mean_states_per_eV_per_atom_in_ranges_from_the_fermi_level": {"−1.5 to 0 eV": 0.52, "−0.3 to 0 eV": 0.5, "0 to 0.3 eV": 0.43, "0 to 1.5 eV": 0.65}, "shares_at_the_fermi_level_percent": {"La 5d": 51, "La 4f": 7, "Zn 3d": 1, "the rest": 41}, "states_at_the_fermi_level_per_eV_per_atom_of_its_element": {"La 5d": 0.86, "La 4f": 0.11, "Zn 3d": 0.009}}, "structure": {"cell": {"a": 5.534, "c": 27.227}, "sites": [["La", "3a", 0, 0, 0], ["La", "3a", 0, 0, 0.1254], ["La", "3a", 0, 0, 0.5029], ["Mg", "3a", 0, 0, 0.6281], ["Zn", "3a", 0, 0, 0.3145], ["Zn", "3a", 0, 0, 0.8131], ["Zn", "9b", 0.1646, 0.8354, 0.8983], ["Zn", "9b", 0.1671, 0.8329, 0.3955]], "relaxed_in": "r²SCAN", "starting_structure": "a calculated one from the Alexandria database"}, "ground_state": {"method": "r²SCAN", "program": "our DFT code", "energy_above_hull_meV_per_atom": 83, "magnetic_order": "none"}, "notes_on_the_results": {"notes": ["Within 1.5 eV of the Fermi level the density of states, per eV and atom and averaged over about 0.1 eV, is highest (0.96) at +1.20 eV. Within 1.5 eV of the Fermi level it is lowest (0.34) at the lower end of that range.", "The rest of the states lies in shells that aren't named, such as most elements' outer s, or in no orbital, as between the atoms. At the Fermi level it is so large that the named shells are a poor description. Most metals' empty p shells aren't projected on, so their neighbours' counts and shares take in part of that weight."]}, "run_times": {"this_property": ["Our DFT code, r²SCAN single point with density of states (12 atoms, 8×8×8 k-mesh, 14×14×14 k-mesh for the density of states): 66 s on 16 vCPUs (AMD EPYC)."]}}